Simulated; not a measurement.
{"formula": "Ba3(BO3)(PO4)", "space_group": "P6_3mc", "property": "piezoelectric response", "method": {"name": "r²SCAN, from the Berry phases and stresses of strained cells, the Born charges and the vibrations at Γ, at 0 K", "program": "dft", "known_error": "In our tests of r²SCAN on three crystals like wurtzite, d₃₃ was 2 to 20% from the measured one, and a soft crystal's coefficients, or those whose electrons' and atoms' parts largely cancel, can be much further off."}, "notes": ["The coefficients are the independent ones of one domain, in Voigt's notation, with x along a and y in the plane of a and b. e is for a held strain, and d for a free crystal.", "The remaining notes are on the crystal's structure and ground state.", "The gap in r²SCAN is typically 20 to 30% too narrow, by our tests."], "values": {"largest_longitudinal_e_C_per_m2": 0.43, "largest_longitudinal_d_pC_per_N": 2.8, "largest_shear_d_pC_per_N": 1.5, "size_of_hydrostatic_d_pC_per_N": 4.5, "largest_longitudinal_g_mV_m_per_N": 32.1, "largest_thickness_coupling_k2_percent": 1.6, "largest_shear_thickness_coupling_k2_percent": 0.0, "largest_clamped_film_e31f_C_per_m2": 0.13, "largest_harvesting_figure_GPa": 0.2, "e_C_per_m2": {"e15": 0.0, "e31": -0.25, "e33": -0.43}, "d_pC_per_N": null, "elastic_constants_GPa": {"C11": 106, "C12": 65.9, "C13": 38.1, "C33": 129, "C44": 29.2}}, "structure": {"cell": {"a": 5.521, "c": 14.723}, "sites": [["Ba", "2a", 0, 0, 0], ["Ba", "2b", "1/3", "2/3", 0.1213], ["Ba", "2b", "1/3", "2/3", 0.8374], ["B", "2b", "1/3", "2/3", 0.4787], ["P", "2a", 0, 0, 0.2231], ["O", "2a", 0, 0, 0.3276], ["O", "6c", 0.1511, 0.8489, 0.6866], ["O", "6c", 0.4786, 0.5214, 0.478]], "relaxed_in": "r²SCAN", "starting_structure": "a calculated one from the Materials Project"}, "ground_state": {"method": "r²SCAN", "program": "dft", "energy_above_hull_meV_per_atom": 29, "magnetic_order": "none"}, "notes_on_the_results": {"notes": ["Strain coefficients, for a free crystal, as calculated but too unsure to count: d₁₅ = 0.0, d₃₁ = −0.8 and d₃₃ = −2.8 pC/N.", "The longitudinal e is largest in size along c, at −0.43 C/m². Of that, −0.01 comes from the electrons with the atoms held, and −0.42 from the atoms' shifts, to which the vibration at 174 cm⁻¹ (51% O and 35% Ba, by kinetic energy) gives −0.75.", "A plate's most nearly longitudinal thickness vibration has a coupling k² of up to 1.6%, with the plate's normal along c. Along it, the static permittivity with the cell held is 9.8, and the stiffness against stretching is 129 GPa. A shear thickness vibration's k² is under 0.1% in any cut.", "In a film that its substrate holds in the plane, the transverse coefficient e₃₁,f, which is the charge on its faces for a stretch in the plane, is up to 0.13 C/m² in size, with the film's normal along any direction 39° from c. With that normal, e₃₁,f is −0.13 C/m² for a stretch along (x, y, z) = (0.78, 0.00, −0.63) if the normal lies between x and z, against −0.09 for one across that. Of the −0.13, −0.05 comes from the electrons with the atoms held, and −0.08 from the atoms' shifts, to which the vibration at 174 cm⁻¹ (51% O and 35% Ba, by kinetic energy) gives −0.16. The harvesting figure e₃₁,f²/ε is up to 0.2 GPa, with the normal along c, where the film's relative permittivity is 9.9.", "The strain coefficients d are too unsure to count one by one, since together they would change by more than a quarter with C₁₁, C₂₂, … C₆₆ each 1 GPa stiffer and the vibrations stiffer by their likely error. Most of that change comes from the vibrations, the lowest of which is at 37 cm⁻¹. The largest longitudinal d is less sensitive, and is 2.8 pC/N in size, with the field along c. A plate's largest voltage coefficient g is less sensitive, and is 32.1 mV m/N in size, with the field along c. The largest shear coefficient is less sensitive, and is 1.5 pC/N in size, with the field along any direction 35° from c. The hydrostatic coefficient, which is the polarisation that an equal pressure on all sides gives, is less sensitive, and is 4.5 pC/N in size. For a field along the polar axis, in whichever sense gives the larger result, the least of the three principal strain coefficients is 0.8 pC/N. That is no further from zero than its error of 0.8 pC/N, so its sign isn't settled."]}, "run_times": {"this_property": ["r²SCAN DFPT Γ-point phonons, permittivity and Born charges with their ground state (24 atoms, 32 k-points, further k-points of its own for the field's response): 93 s on 16 vCPUs (AMD EPYC).", "r²SCAN single point with Berry-phase polarisation, 5 runs (24 atoms, 50 k-points): 56 to 87 s each on 4 vCPUs (AMD EPYC), summing to 5.8 min.", "Together these used 48 vCPU-minutes."]}}